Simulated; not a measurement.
{"formula": "ScHfFe2", "space_group": "Fm-3m", "property": "magnetocrystalline anisotropy and orbital moments", "method": {"name": "r²SCAN with spin–orbit coupling, in the projected form, by second variation, summed by tetrahedra", "program": "dft", "known_error": "On 20 ferromagnetic metals in our tests, given their measured structures and orders, it had the measured easy direction for 16 and the anisotropy constant within a factor of two for 10, but another order can reverse its sign. r²SCAN has no unique form for spins that can tilt. On 60 random magnets with small cells, in the DFT code but with smearing, older PAW data and coarser k-meshes, the spin–orbit part in its multicollinear form, which we trust less, differed from the projected form's by a median of 21%, and had the other sign for 6. In the projected form, second variation came within 10% of self-consistent runs for 56 of the 58 of those that had both."}, "notes": ["With so heavy an element, second variation can be a third off a self-consistent result.", "The anisotropy is for 0 K, and includes the dipolar energy. We haven't tested the orbital moments against measurements.", "The remaining notes are on the crystal's structure and ground state.", "r²SCAN puts the magnetic metals Cr, Fe and Co too low in energy beside many of their compounds, so one that has been made can seem unstable, most of all where that element is among its competing phases.", "r²SCAN can give a metal moments that are too large, or that the real one lacks, and can choose the wrong order."], "caution": "The crystal's structure or ground state is in some doubt; see the notes after the results.", "values": {"anisotropy_constant_MJ_per_m3": 6.17, "anisotropy_energy_meV_per_magnetic_atom": 1.2, "easy_axis": "c", "direction_is_clear_of_the_k_point_error": true, "orbital_moments_μB": {"spins along c": {"Fe": 0.069}, "spins along a": {"Fe": 0.049}}}, "structure": {"cell": {"a": 6.343}, "sites": [["Sc", "4a", 0, 0, 0], ["Hf", "4b", 0.5, 0.5, 0.5], ["Fe", "8c", 0.25, 0.25, 0.25]], "relaxed_in": "r²SCAN", "starting_structure": "a calculated one from the Alexandria database"}, "ground_state": {"method": "r²SCAN", "program": "dft", "energy_above_hull_meV_per_atom": 214, "magnetic_order": "antiferromagnetic"}, "notes_on_the_results": {"notes": ["In the calculated order, spins are opposed in 1/3 of the Fe–Fe pairs at 3.17 Å and in 2/3 at 4.49 Å. The real crystal's pattern can be another.", "Spin–orbit coupling is added to the collinear state by second variation. In r²SCAN the spin moments within atomic spheres are Fe ±2.02 μB.", "The easy axis is c. Spins at right angles to it, along a, cost 1.23 meV per magnetic atom more, so K = 6.17 MJ/m³, to within about 0.07 from the k-points and how they are summed. The order has less symmetry than the crystal, and this is for the domain whose spins are reversed by the shortest step along [011] and kept by that along [110].", "In meV per magnetic atom, the energy along a less that along c is made of +1.24 from spin–orbit coupling in second variation with smearing, +0.01 from removing the smearing and −0.03 from the dipolar fields between the atoms (without a sample's shape). Half the change in each element's spin–orbit energy is Sc −0.03, Hf +1.00, Fe +0.19. That splits what two elements cause together equally between them, and would add up to the first part if second order were exact.", "Orbital moments are means over a site's atoms, projected on orthogonalised (Löwdin) atomic orbitals, in second variation, and positive where parallel to the atom's spin.", "The dipolar part is summed over the spin density of the run without spin–orbit coupling. It leaves out each atom's field on itself, taking an atom to be all the points that lie nearest to it. With touching spheres as the atoms, it would be −0.02 meV per magnetic atom, in place of −0.03.", "In its projected form, r²SCAN sees the spin density only along the direction that is being tested, so a tilt of the spins away from that direction has no exchange field.", "The finest k-mesh has 3,456 points. The directions' energies are summed on it by tetrahedra, which have no smearing but converge more slowly with the k-mesh. The density, the spin and orbital moments and the elements' shares have a Gaussian smearing of 0.1 eV. The PAW data and the cutoff, of 561 eV, are the defaults of the DFT code.", "The remaining notes are on the crystal's structure and ground state.", "In its magnetic order, a distortion strains the crystal by up to 0.3%, which is averaged out in the structure that is given."]}, "run_times": {"this_property": ["r²SCAN single point (8 atoms, 432 k-points, spin-polarised): 33 s on 4 vCPUs (Intel Xeon).", "NumPy and SciPy, dipolar sum over the spin density: 4 s on 4 vCPUs (Intel Xeon).", "r²SCAN single point with force-theorem magnetic anisotropy, continued from the converged state (8 atoms, 432 k-points, 3,456-point k-mesh for the non-self-consistent bands, spin-polarised): 4.3 min on 4 vCPUs (Intel Xeon).", "Together these used 20 vCPU-minutes."]}}